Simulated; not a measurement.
{"step": "a step that breaks H134–Cl258 and Si140–H259 and forms Si133–H134 and Si140–Cl258, which the search gave in place of Si• + HCl → Si–Cl + H", "site": "a dangling bond on Si, backed by three O", "place": "2.6 Å into the amorphous SiO₂ from interface 1, Si(001) under SiO₂", "stack": "SiO₂ on Si(001) (model 2)", "model": "The clean cell has 257 atoms and is 12.2 × 12.2 Å in the plane. It repeats 18 Å of Si and 12 Å of amorphous SiO₂, with no vacuum. In the plane the Si has r²SCAN's lattice constant (a = 5.444 Å). The film is one small, fully bonded network of about 2.2 g/cm³, which stands in for the glass. The channel's atoms with one, two and three bonds to O number 5, 4 and 3 at interface 1, and 3, 4 and 5 at interface 2. The cell is one of 48 networks that were annealed by switching bonds under a model of springs, with six H atoms on chosen sorts of site. The learned potential PET-MAD relaxed the lowest, and r²SCAN chose among eight for a low energy, a clean gap, a small field in the channel and a usual density. The cell was aged until 47 anneals and pushes with PET-MAD proposed nothing that r²SCAN put 0.01 eV lower. r²SCAN then relaxed its atoms and its period. A real interface has many local structures, and this is only one.", "method": "Plane-wave PAW DFT in our DFT code, with waves that fade out about a cutoff of 510 eV and end at 561, the one k-point (¼, ¼, ¼) and 0.01 eV of Gaussian smearing. A model of springs sketched routes for this step, with its possible partners and the sides from which they meet. PET-MAD and another learned potential followed those, and proposed 6 routes. The meta-GGA r²SCAN took a single point at each one's top, and relaxed the ends of each, with all atoms free in a fixed lattice. It ran a climbing-image nudged elastic band of five inner images on 4 of them, and the one with about the lowest top is given, with a preference for the named bonds and for low ends. The screened hybrid HSE06 then relaxed that route's ends and band again. The values in the double range-separated hybrid HISS and the long-range corrected hybrid LC-ωPBE are single points on HSE06's structures. The values in r²SCAN+rVV10 and the GGA RPBE are single points on r²SCAN's structures. The periodic images of each stage's fitted dipole are removed by this study's own model of layered dielectrics. Every functional's start, top and end were solved with a search for lower electronic states. This is one step at one site of one model, and another mechanism can be lower. The energies have no vibrations, tunnelling or temperature.", "known_errors": "Against 10 measured activation energies of H₂'s reaction with dangling bonds and of the H's loss, with zero-point terms, HSE06 was 0.35 eV off on average (16% of their size). That missed our marks, but beat predicting no change between like cases. The others' mean misses were: HISS 0.36 eV (17%), r²SCAN 0.39 eV (18%). At the Si and Ge of a channel, its barriers counted from H₂ in the gas were on average 0.33 eV too low (21%), and its energies to free an H atom 0.48 eV too high (18%). Some of the measured barriers count from H₂ dissolved in the oxide, which could move that first error by 0.1 eV (6%) either way. Those are all in Si, SiGe, SiC or SiO₂, and no other material's, passivant's or step's energy was checked. In 162 cases drawn at random, a wider search from another seed found a top over 0.1 eV lower in r²SCAN for 11, by up to 1.05 eV (65% of its barrier). In 124 cases, VASP's r²SCAN barrier on the same structures differed by 0.01 eV on average (0.9%). A site alone was relaxed once from the clean stack's structure, with no search for lower forms. ", "notes": ["The path was begun for the named step, so a more direct one between these ends can be much lower.", "In HSE06 and r²SCAN the step between the relaxed ends differs from its name, as H134–Cl258 also breaks, Cl258–H259 is parted at both ends and Si133–H134 also forms."], "conventions": "The reaction energy is the end's less the start's. Each is this route's own local minimum, with the reactants or the products side by side, and their lowest form can lie well under it. Atoms keep their numbers in the clean stack, but for added ones and the site's own H, which follow those, and z runs across the layers. Each near atom is given in one periodic image, so a bond may cross the cell's edge. An IAO charge is an atom's charge in our DFT code's intrinsic atomic orbitals.", "bonds_in_HSE06": {"broken": ["H134–Cl258", "Si140–H259"], "formed": ["Si133–H134", "Si140–Cl258"]}, "reverse_barrier_eV": {"HSE06": 0.81, "HISS": 0.97, "LC-ωPBE": 0.97, "r²SCAN": 0.71, "r²SCAN+rVV10": 0.72, "RPBE": 0.48}, "reaction_energy_between_the_separated_parts_eV": {"HSE06": 0.06, "HISS": -0.14, "LC-ωPBE": -0.14, "r²SCAN": -0.02, "r²SCAN+rVV10": -0.22, "RPBE": 0.81}, "agreement_of_the_functionals": {"spread_of_the_barrier": "0.33 eV, or 27% of HSE06's barrier", "all_give_the_reaction_energy_one_sign": true}, "paths": {"HSE06": {"distance_along_it_angstrom": [0.0, 2.18, 4.17, 5.88, 8.04, 9.73, 11.92], "uncorrected_energy_eV": [0.0, 1.24, 0.68, 0.6, 0.49, 0.47, 0.43], "lengths_angstrom": {"Si133–H134": [1.98, 1.48, 1.48, 1.48, 1.48, 1.48, 1.48], "H134–Cl258": [1.36, 2.61, 3.29, 3.89, 3.9, 3.9, 3.88], "Si140–Cl258": [3.7, 2.19, 2.0, 2.0, 2.0, 2.0, 2.0], "Si140–H259": [1.46, 1.66, 2.77, 3.88, 5.85, 6.84, 6.02], "Cl258–H259": [3.35, 1.99, 2.66, 3.31, 5.29, 6.26, 5.75]}}, "r²SCAN": {"distance_along_it_angstrom": [0.0, 1.31, 2.59, 3.93, 5.56, 7.42, 9.2], "uncorrected_energy_eV": [0.0, 0.39, 0.64, 1.21, 0.64, 0.57, 0.51], "lengths_angstrom": {"Si133–H134": [1.93, 1.49, 1.47, 1.48, 1.48, 1.48, 1.48], "H134–Cl258": [1.39, 2.27, 2.54, 2.89, 3.64, 3.94, 3.96], "Si140–Cl258": [3.64, 3.13, 2.3, 2.09, 2.0, 2.0, 2.0], "Si140–H259": [1.46, 1.46, 1.47, 1.67, 2.93, 4.54, 6.08], "Cl258–H259": [3.33, 2.98, 2.61, 2.3, 2.68, 3.9, 5.57]}}}, "hydrogen's_vibrations_in_r²SCAN": {"moving_atoms_with_all_others_held": ["H134", "H259"], "harmonic_modes_per_cm": {"start": [592, 681, 823, 826, 1552, 2297], "top": [614, 775, 806, 848, 1158, 2182], "end": [59, 238, 361, 800, 853, 2181]}, "note": "The top's unstable mode needs atoms that are held here, so it isn't among these, and the top's zero-point term keeps a mode too many.", "zero_point_energy_to_add_eV": {"barrier": {"H": -0.024, "D": -0.017}, "reverse_barrier": {"H": 0.117, "D": 0.083}, "reaction_energy": {"H": -0.141, "D": -0.1}}}, "electrons_in_HSE06": {"gap of Si, eV": 1.13, "start": {"iao_charges": {"Cl258": -0.25, "H259": -0.17, "Si140": 1.57}, "hirshfeld_spins": {"Si133": 0.37, "Cl258": 0.17, "Si126": 0.11, "H134": 0.09}, "localised orbitals over the valence edge of Si": [{"eV": -3.23, "spin": "down", "filling": 1.0, "largest_shares": {"Cl258": 0.38}}, {"eV": -3.2, "spin": "down", "filling": 1.0, "largest_shares": {"Cl258": 0.39}}]}, "top": {"iao_charges": {"Cl258": -0.17, "H259": -0.01, "Si140": 1.57}, "hirshfeld_spins": {"Cl258": 0.41, "H259": 0.31, "Si140": 0.13, "O224": 0.08}, "localised orbitals over the valence edge of Si": [{"eV": 0.5, "spin": "down", "filling": 0.0, "largest_shares": {"H259": 0.39, "Cl258": 0.38, "O224": 0.08}}]}, "end": {"iao_charges": {"Cl258": -0.27, "H259": 0.01, "Si140": 1.66}, "hirshfeld_spins": {"H259": 0.89}, "localised orbitals over the valence edge of Si": [{"eV": -3.06, "spin": "up", "filling": 1.0, "largest_shares": {"H259": 0.44}}]}}, "ends_in_HSE06": {"start": [{"atom": "Cl258", "bonds_angstrom": {"H134": 1.364}}, {"atom": "H259", "bonds_angstrom": {"Si140": 1.462}}, {"atom": "Si140", "bonds_angstrom": {"H259": 1.462, "O244": 1.613, "O224": 1.616, "O200": 1.621}, "bond_angles_degrees": [106.1, 107.5, 109.7, 110.6, 110.8, 112.0]}], "end": [{"atom": "Cl258", "bonds_angstrom": {"Si140": 1.995}}, {"atom": "H259", "bonds_angstrom": {}}, {"atom": "Si140", "bonds_angstrom": {"O244": 1.591, "O224": 1.6, "O200": 1.604, "Cl258": 1.995}, "bond_angles_degrees": [106.7, 106.9, 109.2, 109.8, 111.7, 112.5]}]}, "near_atoms_in_HSE06_angstrom": {"start": {"H259": [-0.28, -0.33, -0.05], "Si140": [-0.07, -0.2, -1.5], "Cl258": [-0.43, -3.67, -0.25], "O224": [-0.3, 1.31, -2.01], "O200": [1.46, -0.58, -1.86], "O204": [-0.86, 1.22, 2.34], "O244": [-1.11, -1.15, -2.3], "O194": [1.48, -0.1, 2.72], "O210": [-1.6, 2.74, 0.23], "Si167": [-2.08, 1.99, 1.58], "O250": [0.01, -2.17, 2.38], "Si161": [0.71, 2.54, -2.28], "O189": [2.13, 2.22, -1.59], "Si130": [1.54, -1.72, 2.56], "O192": [-3.22, 0.91, 1.25], "O245": [-2.48, -1.43, 2.14], "Si157": [2.3, -1.17, -3.11], "H134": [-0.84, -3.56, -1.54], "Si146": [-2.18, -1.22, -3.51], "O203": [-1.89, -3.93, 2.53], "O235": [4.07, 3.19, -0.19], "Si133": [-0.87, -4.45, -3.31], "O215": [0.67, -5.0, -3.2], "O179": [-3.29, 4.3, -2.47], "O221": [-5.29, 2.98, -3.52], "O180": [-4.97, 4.57, 2.54]}, "top, those over 0.1 Å from the start": {"H259": [0.0, 0.0, 0.0], "Si140": [0.06, -0.29, -1.63], "Cl258": [-0.2, -1.96, -0.25], "O224": [-0.26, 1.29, -1.84], "O200": [1.62, -0.44, -1.99], "O244": [-0.9, -0.98, -2.72], "O250": [0.08, -2.26, 2.57], "O189": [2.17, 2.29, -1.52], "O245": [-2.4, -1.4, 2.23], "Si157": [2.44, -1.15, -3.19], "H134": [-1.27, -3.52, -2.05], "Si146": [-2.2, -1.21, -3.63], "Si133": [-0.97, -4.38, -3.22], "O215": [0.59, -4.87, -3.08]}, "end, those over 0.1 Å from the start": {"H259": [7.12, 2.76, -0.28], "Si140": [0.0, -0.18, -1.74], "Cl258": [-0.32, -0.49, 0.2], "O224": [-0.28, 1.34, -2.16], "O200": [1.54, -0.53, -2.02], "O204": [-0.92, 1.29, 2.5], "O244": [-0.99, -1.15, -2.53], "O194": [1.4, -0.12, 2.8], "O250": [0.02, -2.28, 2.45], "Si157": [2.41, -1.17, -3.22], "H134": [-1.26, -3.56, -1.97], "Si133": [-0.97, -4.39, -3.15], "O215": [0.59, -4.87, -3.03]}}, "other_routes_in_r²SCAN": ["Its top lies 0.74 eV over the given one's, and in it Si140–Cl258 doesn't change as named.", "Its top lies 0.51 eV over the given one's, and in it Cl258–H259 doesn't change as named and Si140–Cl258 doesn't change as named.", "Its top lies 0.77 eV over the given one's, and in it Si140–Cl258 doesn't change as named."], "run_times": ["r²SCAN relaxation in our DFT code (257 atoms): 65 s on 16 vCPUs (AMD EPYC).", "r²SCAN single point with a search for lower states in our DFT code, 6 runs (256 to 258 atoms): 113 to 992 s each on 16 vCPUs (AMD EPYC, Intel Xeon).", "sketches of the reaction's routes from a model of springs: 3 s on 2 vCPUs (AMD EPYC).", "searches for saddles and their ends with a learned potential, and not DFT (258 atoms): 143 s on one shared H100.", "r²SCAN single point in our DFT code, 6 runs (258 atoms): 89 to 231 s each on 16 vCPUs (AMD EPYC, AMD EPYC 9755, Intel Xeon, Intel Xeon Platinum 8259CL).", "r²SCAN relaxation of a reaction's end in our DFT code, 17 runs (256 to 258 atoms): 98 to 1,487 s each on 16 vCPUs (AMD EPYC, AMD EPYC 9755, AMD EPYC 9R45, Intel Xeon, Intel Xeon 6975P-C).", "search of the reaction's routes with the learned potential PET-MAD (258 atoms): 593 s on 16 vCPUs (Intel Xeon).", "r²SCAN elastic band in our DFT code, 4 runs (258 atoms): 3,342 to 9,868 s each on 32 vCPUs (AMD EPYC 9755, Intel Xeon).", "HSE06 relaxation in our DFT code (257 atoms): 22 s on one H200.", "HSE06 single point with a search for lower states in our DFT code, 2 runs (256 to 257 atoms): 31 to 37 s each on one H200.", "HSE06 relaxation of a reaction's end in our DFT code (258 atoms): 1,355 s on 16 vCPUs (Intel Xeon).", "HSE06 relaxation of a reaction's end in our DFT code, 2 runs (257 to 258 atoms): 18 to 46 s each on one H100.", "HSE06 elastic band in our DFT code (258 atoms): 505 s on one H100.", "HSE06 single point with a search for lower states in our DFT code, 4 runs (257 to 258 atoms): 36 to 51 s each on one H100.", "HSE06 relaxation of a reaction's end in our DFT code (256 atoms): 21 s on one H200.", "HISS single point with a search for lower states in our DFT code, 4 runs (257 to 258 atoms): 51 to 63 s each on one H100.", "HISS single point with a search for lower states in our DFT code, 2 runs (256 to 257 atoms): 46 to 52 s each on one H200.", "RPBE single point with a search for lower states in our DFT code, 6 runs (256 to 258 atoms): 91 to 662 s each on 16 vCPUs (AMD EPYC, Intel Xeon).", "r²SCAN+rVV10 single point with a search for lower states in our DFT code, 6 runs (256 to 258 atoms): 157 to 1,442 s each on 16 vCPUs (AMD EPYC, AMD EPYC 9755, Intel Xeon).", "LC-ωPBE single point with a search for lower states in our DFT code, 4 runs (257 to 258 atoms): 85 to 123 s each on one H100.", "LC-ωPBE single point with a search for lower states in our DFT code, 2 runs (256 to 257 atoms): 85 to 88 s each on one H200.", "r²SCAN displacements of hydrogen in our DFT code, 3 runs (258 atoms): 595 to 3,220 s each on 16 vCPUs (AMD EPYC, AMD EPYC 9755, Intel Xeon)."]}